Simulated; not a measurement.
{"formula": "WAl5", "space_group": "R-3c", "property": "optical response and colour of a metal", "method": {"name": "r²SCAN", "program": "dft", "known_error": "In our tests on 21 metals, its reflectance near 633 nm missed the measured one by 4 percentage points in the median, but by 19 to 28 in copper, TiN and AuAl₂, and in an earlier test by 38 in VN."}, "notes": ["The spectrum is that of independent particles, without local fields or spin–orbit coupling. The free electrons' damping isn't calculated, but taken as 0.1 eV. The transitions between bands are smeared by 0.1 eV, and their lifetimes, which would smooth peaks and dips, are left out.", "A reflectance is a flat surface's at normal incidence, and the colour is that of its mirror reflection in daylight. They and ε are means over polarisations. The film is free-standing and has that mean ε, and the sunlight is AM1.5G. The sphere is far smaller than the wavelength, and a value for a range is a mean over photon energy. The dip is the lowest clear local minimum from 390 to 750 nm, and its place is only rough.", "The lowest plasmon is taken as the first energy at which ε₁ rises through zero with an ε₂ under 2, or under 5 if that zero is sharp. The strongest peak of energy loss can lie far higher. Over 8 eV ε₁ often grazes zero, so the plasmon can be many eV wide, and another zero could have counted. Its energy hasn't been tested against measurement."], "values": {"unscreened_plasma_energy_of_free_electrons_eV": 4.07, "polarisation_of_plasmon_and_onset": "none, as they are those of the mean ε", "lowest_plasmon_eV": 18.28, "interband_onset_eV": null, "reflectance_percent": {"450 nm": 53, "550 nm": 52, "633 nm": 57, "650 nm": 57}, "permittivity_at_633_nm": {"ε1": 8.0, "ε2": 30}, "dip_in_reflectance": {"wavelength_nm": 430, "reflectance_percent": 52}, "interband_ε2": {"0.5 eV": 11, "0.75 eV": 8.1, "1 eV": 20, "1.25 eV": 32, "1.5 eV": 29, "2 eV": 29, "3 eV": 24, "5 eV": 17}, "colour_CIELAB": {"L*": 78, "a*": 2, "b*": 1, "C*": 3}, "sunlight_absorbed_by_an_opaque_piece_percent": 45, "daylight_through_a_10_nm_film_percent": 17, "width_of_hyperbolic_range_eV": 0.0, "absorption_of_a_small_sphere_in_water_um2_per_um3": {"400 to 700 nm": 8.5, "700 to 1350 nm": 2.8}, "mean_interband_ε2_from_800_to_2500_nm": 21}, "structure": {"cell": {"a": 4.895, "c": 26.243}, "sites": [["W", "6b", 0, 0, 0], ["Al", "12c", 0, 0, 0.1688], ["Al", "18e", 0.3427, 0, 0.25]], "relaxed_in": "r²SCAN", "starting_structure": "a calculated one from the Alexandria database"}, "ground_state": {"method": "r²SCAN", "program": "dft", "energy_above_hull_meV_per_atom": 13, "magnetic_order": "none"}, "notes_on_the_results": {"notes": ["The mean ε₁ first rises through zero at 0.70 eV, but with an ε₂ of 14 that is too damped to count as a plasmon. The lowest zero that is sharp, or has little loss, is the plasmon at 18.28 eV.", "Up to 8 eV, the mean ε₂ of the transitions between bands has local peaks of 33 at 1.8 eV and 29 at 3.8 eV. It is already over 1 at 0.3 eV, the lowest energy that is looked at, so no onset is given. A clear window, in which it stays under 1 just above the plasmon, is looked for only where the plasmon lies under 5 eV.", "At 633 nm, depending on the polarisation, it reflects 56% across c and 58% along c, a contrast of 2 points.", "Between 0.5 and 5 eV, a small sphere of it in water absorbs with its most prominent peak at 0.71 eV, where its cross-section for each volume is 5.6 μm² per μm³ and ε is −0.52 + 10i for the polarisation that absorbs most. By 5 eV that cross-section has risen further, to 25. The sphere's plasmon needs ε₁ near −3.5 and a small ε₂.", "From 3.36 eV to 3.57 eV, ε₁ is negative for one polarisation and positive for another, and that is the widest of several such stretches. But to count as hyperbolic it has to be larger in size than ε₂ in both, and no such range is 0.05 eV wide. Within that stretch it comes nearest at 3.48 eV, where ε is 9.3 + 28i across c and −1.0 + 23i along c.", "The remaining notes are on the crystal's structure and ground state.", "The crystal lies 13 meV per atom above another structure of this formula, one from the Materials Project in space group P6_322."]}, "run_times": {"this_property": ["r²SCAN single point with independent-particle optics (12 atoms, 392 k-points, 96 bands, k·p interpolation between the k-points): 94 s on 4 vCPUs (Intel Xeon)."]}}